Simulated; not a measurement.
{"formula": "C11H14Cl2O", "space_group": "P2_1", "property": "spin–orbit splittings at the band edges", "method": {"name": "r²SCAN with spin–orbit coupling", "program": "dft", "known_error": "In our tests on 11 semiconductors with no atom heavier than tellurium, r²SCAN's split-off energies were typically 5% under the measured ones (in Carrier and Wei, arXiv:cond-mat/0403409), while its gaps are usually too narrow, and its spin splittings have had only one test against measurement (Sakano et al., arXiv:1205.3005)."}, "notes": ["The bands, and so the gap, were made self-consistent with spin–orbit coupling, with no atom moved.", "Coordinates of k are in the reciprocal axes of the conventional cell.", "The remaining notes are on the crystal's structure and ground state.", "In a crystal of molecules, the gap in r²SCAN+rVV10 was typically 35 to 45% narrower than by G₀W₀ in our tests."], "structure": {"cell": {"a": 6.456, "b": 8.306, "c": 10.145, "beta": 102.48}, "sites": [["C", "2a", -0.0158, 0, 0.0562], ["C", "2a", 0.0391, 0.4819, 0.7978], ["C", "2a", 0.1194, 0.3127, 0.7785], ["C", "2a", 0.1443, 0.078, 0.4417], ["C", "2a", 0.1639, 0.0253, 0.3028], ["C", "2a", 0.2203, 0.4648, 0.0444], ["C", "2a", 0.1908, 0.2015, 0.3458], ["C", "2a", 0.3123, 0.2749, 0.8832], ["C", "2a", 0.3653, 0.3469, 1.005], ["C", "2a", 0.3584, 0.9325, 0.2882], ["C", "2a", 0.4333, 0.8101, 0.8954], ["H", "2a", -0.0033, 0.2219, 0.7827], ["H", "2a", 0.0405, 0.1194, 0.0351], ["H", "2a", 0.0645, 0.2853, 0.3047], ["H", "2a", 0.102, 0.9132, 0.0359], ["H", "2a", 0.1625, 0.5655, 0.7822], ["H", "2a", 0.1554, 0.3003, 0.6786], ["H", "2a", 0.3343, 0.8027, 0.2938], ["H", "2a", 0.3487, 0.2531, 0.368], ["H", "2a", 0.3359, 0.7285, 0.9403], ["H", "2a", 0.3952, 0.9591, 0.1904], ["H", "2a", 0.4189, 0.1845, 0.8574], ["H", "2a", 0.3422, 0.9194, 0.8631], ["H", "2a", 0.4965, 0.9652, 0.3657], ["H", "2a", 0.5361, 0.2552, 0.1965], ["O", "2a", 0.2609, 0.5296, 0.1558], ["Cl", "2a", 0.1064, 0.5815, 0.5137], ["Cl", "2a", 0.3469, 0.0282, 0.5831]], "relaxed_in": "r²SCAN+rVV10", "starting_structure": "a measured one from the Crystallography Open Database"}, "values": {"r²SCAN_gap_without_the_coupling_eV": 3.38, "r²SCAN_gap_with_the_coupling_eV": 3.38, "valence_top_at": "zone-boundary point k = (0.5, 0, −0.5)", "conduction_bottom_at": "Γ", "valence_spin_splitting_meV": 0, "valence_spin_splitting_coefficient_α_eV_Å": "under 0.05", "conduction_spin_splitting_meV": 0, "conduction_spin_splitting_coefficient_α_eV_Å": "under 0.05"}, "ground_state": {"method": "r²SCAN+rVV10", "program": "dft", "energy_above_hull_meV_per_atom": 183, "magnetic_order": "none"}, "notes_on_the_results": {"notes": ["Without the coupling, neither edge is a threefold level that lies clear of the other bands, so no split-off energy is given.", "Spins at the valence edge: the band's two branches lie within 1 meV of each other. Near the zone-boundary point k = (0.5, 0, −0.5) they have no splitting that is linear in k, or one with a coefficient under 0.05 eV Å. The fit gives about 0.009, which is too small to be resolved here.", "Spins at the conduction edge: the band's two branches lie within 1 meV of each other. Near Γ they have no splitting that is linear in k, or one with a coefficient under 0.05 eV Å.", "The remaining notes are on the crystal's structure and ground state.", "Its volume ends 9% smaller and its cell's c ends 6% shorter than in the measured structure from which it began. The calculation leaves out thermal and zero-point expansion."]}, "run_times": {"this_property": ["r²SCAN single point, 2 runs (56 atoms): 10 s (24 k-points) and 15 s (72 k-points) on 16 vCPUs (AMD EPYC).", "r²SCAN single point with band energies, 2 runs (56 atoms, 24 k-points): 19 s (bands at 54 k-points) and 19 s (bands at 37 k-points) on 16 vCPUs (AMD EPYC).", "r²SCAN+SOC single point with band energies (56 atoms, 24 k-points, with a search for the band edges over many further k-points): 1.7 min on 16 vCPUs (AMD EPYC).", "Together these used 44 vCPU-minutes."]}}